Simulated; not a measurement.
{"material": "amorphous Zr₅₄Al₄₆ oxynitride with 45% N", "family": "amorphous high-κ oxides", "design": {"base": "Zr", "second": "Al", "second_percent": 46, "third": null, "third_percent": 0, "fourth": null, "fourth_percent": 0, "nitrogen": 45}, "nominal_atomic_percent": {"Al": 18.81, "N": 26.59, "O": 32.5, "Zr": 22.09}, "method": "One cell of this glass, which learned potentials quenched from the melt and DFT then relaxed. One cell's values scatter about the glass's. Springs kept the hot anions from pairing. So fast a quench leaves more disorder than a real glass has, and the composition may really crystallise or unmix. VASP then calculated the cells in r²SCAN+rVV10 at one k-point, without spin. A cell counts as relaxed if no force is over 0.15 eV/Å. A learned potential proposes how the ions follow a strain or a field, and directions in which it slides are pinned. That can leave one cell's modulus a fifth too high. The moduli are Voigt's averages, an upper bound. Neighbours are counted within 1.32 times the cation's usual distance to its three nearest anions, and their means are over the cations. The mean bond length averages each kind of bond's median. The formation energy is from the elements' crystals and molecules, whose runs had their own cutoff and k-meshes, with no correction. The electrons' responses are plain r²SCAN's. The spectrum is of independent electrons on a finer mesh, with the empty bands raised by HSE06's shift. Tauc's line is fitted where α is 30,000 to 200,000 per cm, and no gap is given where it ends well below the cells' lowest transitions. The index is at 633 nm, from ε∞ in a finite field, with that spectrum's dispersion.", "check_against_measurements": {"summary": "Against measurements on dense films and bulk glasses of oxides and oxynitrides, this method's mean error, and its root-mean-square error in a change, were: density 1% low and 5% (45 cases); Young's modulus 18% low and 21% (29 cases); index 1% high and 3% (34 cases); dielectric constant κ 3% low and 37% (76 cases); Tauc gap 13% low and 23% (31 cases, and 1 with no value). Over amorphous materials of all sorts, they were 1% high and 2% for 50 bond lengths, and 1% high and 13% for 53 coordination numbers. No formation energy or thermal conductivity was compared.", "properties": {"density": {"bar": "met", "least_change_taken_as_resolved": "12%"}, "Young's modulus": {"bar": "missed, with an error in a change of 21% (23% among films), against a bar of 11% and 64% for predicting no change", "least_change_taken_as_resolved": "26%"}, "refractive index": {"bar": "missed, with an error in a change of 4.1% among films, against a bar of 3.5% and 19% for predicting no change", "least_change_taken_as_resolved": "7%"}, "dielectric constant κ": {"bar": "missed, with an error in a change of 37% (45% among films), against a bar of 15% and 90% for predicting no change", "least_change_taken_as_resolved": "57%"}, "Tauc gap": {"bar": "missed, with an error in a change of 23%, against a bar of 9% and 39% for predicting no change", "least_change_taken_as_resolved": "26%"}, "mean bond length": {"bar": "missed, with an error in a change of 2.7% among films, against a bar of 2% and 22% for predicting no change", "least_change_taken_as_resolved": "4%"}, "mean coordination number": {"bar": "missed, with an error in a change of 13% (15% among films), against a bar of 10% and 69% for predicting no change", "least_change_taken_as_resolved": "17%"}}}, "known_limit": "In the comparison with measurements, five of nine films with much La or Zr had a calculated κ of 1.6 to 1.8 times the measured one, though two of LaLuO₃ had a third too little. So a rise in κ that comes from adding either may not be real.", "atoms_in_the_cell": {"Al": 18, "N": 26, "O": 32, "Zr": 22}, "density_g_per_cm3": 4.556, "youngs_modulus_gpa": 143.87, "mean_coordination": 4.975, "mean_bond_length_angstrom": 2.03, "formation_energy_ev_per_atom": -2.529, "static_dielectric_constant": 20.318, "refractive_index": 2.281, "tauc_gap_ev": 3.109, "bulk_modulus_gpa": 120.365, "shear_modulus_gpa": 55.301, "electronic_dielectric_constant": 4.907, "hse06_gap_between_levels_at_gamma_ev": 3.266, "failures": [], "structure_from_the_learned_potential": {"cubic_cell_side_angstrom": 10.706, "positions_angstrom": {"Al": [[7.543, 3.63, 1.631], [9.217, 1.312, 7.323], [8.516, 10.196, 9.98], [0.61, 10.411, 8.628], [7.938, 0.761, 1.706], [1.211, 2.068, 7.052], [7.494, 7.207, 0.441], [2.548, 5.889, 5.14], [10.409, 6.153, 6.002], [6.765, 5.116, 8.307], [1.895, 6.354, 2.266], [8.292, 5.07, 3.795], [8.127, 9.279, 3.587], [8.31, 2.012, 4.363], [9.793, 4.163, 8.509], [1.842, 8.345, 6.996], [9.947, 5.554, 0.833], [4.288, 5.969, 7.072]], "N": [[2.099, 9.32, 8.529], [6.181, 3.552, 0.357], [0.115, 0.422, 6.999], [10.685, 4.259, 10.201], [5.824, 7.003, 1.271], [6.436, 0.57, 0.693], [9.993, 1.474, 3.912], [4.43, 8.442, 9.786], [8.474, 1.05, 8.996], [3.343, 3.464, 10.643], [6.909, 8.813, 4.88], [6.585, 6.192, 9.731], [8.685, 4.997, 1.993], [7.25, 8.868, 10.214], [10.001, 9.246, 3.675], [2.909, 6.991, 3.685], [1.602, 2.203, 5.207], [7.035, 2.973, 3.329], [5.554, 9.882, 7.547], [4.002, 2.285, 2.723], [6.529, 5.686, 4.27], [2.797, 6.092, 0.634], [6.019, 6.405, 7.133], [3.715, 0.04, 0.294], [2.094, 10.638, 3.286], [1.038, 2.294, 1.721]], "O": [[4.438, 10.446, 4.878], [8.087, 8.254, 2.063], [4.824, 2.336, 5.625], [3.925, 5.263, 8.652], [0.259, 6.762, 1.744], [1.424, 4.764, 2.928], [9.105, 6.38, 4.851], [9.221, 6.867, 10.547], [8.568, 2.3, 1.011], [1.33, 9.1, 0.89], [3.899, 4.823, 5.732], [0.981, 5.188, 5.404], [10.243, 2.82, 7.5], [9.281, 10.512, 0.92], [1.188, 6.737, 9.173], [9.73, 5.604, 7.551], [9.115, 3.765, 4.743], [0.874, 0.846, 10.015], [4.487, 4.891, 2.559], [0.217, 7.681, 6.779], [2.968, 7.031, 6.557], [7.613, 0.282, 3.374], [7.905, 1.258, 6.015], [4.727, 8.897, 2.679], [8.181, 7.9, 7.556], [8.106, 4.018, 8.846], [2.93, 1.185, 7.479], [1.961, 9.372, 5.605], [10.006, 9.367, 9.277], [2.054, 3.516, 7.901], [5.949, 3.596, 7.886], [4.965, 1.664, 9.095]], "Zr": [[3.146, 9.089, 4.019], [6.236, 10.533, 5.797], [0.37, 0.011, 4.785], [5.41, 3.81, 4.1], [6.949, 2.374, 9.4], [7.376, 7.078, 5.74], [5.167, 6.821, 3.079], [5.01, 5.382, 0.125], [5.449, 9.318, 0.769], [9.835, 7.46, 8.608], [10.113, 8.674, 1.807], [4.05, 2.919, 7.556], [3.315, 1.412, 4.445], [6.215, 8.092, 8.614], [2.08, 4.789, 9.586], [2.431, 7.991, 10.239], [4.829, 1.845, 0.722], [0.272, 3.242, 4.006], [2.702, 3.67, 1.823], [3.936, 10.465, 8.736], [10.442, 2.271, 0.204], [1.956, 0.35, 1.244]]}}, "structure_relaxed_by_dft": {"cubic_cell_side_angstrom": 10.708, "positions_angstrom": {"Al": [[7.535, 3.635, 1.627], [9.22, 1.313, 7.321], [8.518, 10.188, 9.961], [0.611, 10.406, 8.631], [7.962, 0.754, 1.693], [1.211, 2.056, 7.053], [7.489, 7.156, 0.418], [2.556, 5.867, 5.16], [10.407, 6.153, 6.017], [6.785, 5.122, 8.258], [1.882, 6.346, 2.276], [8.291, 5.113, 3.787], [8.112, 9.331, 3.61], [8.331, 2.022, 4.349], [9.796, 4.145, 8.512], [1.85, 8.345, 6.988], [9.94, 5.554, 0.837], [4.28, 5.972, 7.101]], "N": [[2.097, 9.306, 8.536], [6.199, 3.517, 0.333], [0.114, 0.408, 6.992], [10.659, 4.267, 10.214], [5.819, 6.961, 1.244], [6.444, 0.536, 0.711], [10.034, 1.487, 3.938], [4.451, 8.47, 9.766], [8.458, 1.054, 8.995], [3.352, 3.469, 10.647], [6.918, 8.89, 4.922], [6.611, 6.165, 9.708], [8.608, 5.069, 1.961], [7.266, 8.843, 10.212], [9.987, 9.244, 3.675], [2.915, 6.962, 3.693], [1.66, 2.254, 5.23], [7.043, 2.998, 3.338], [5.573, 9.916, 7.562], [3.999, 2.252, 2.686], [6.53, 5.716, 4.273], [2.797, 6.084, 0.653], [6.012, 6.422, 7.115], [3.719, 0.025, 0.289], [2.071, 10.631, 3.294], [1.044, 2.286, 1.735]], "O": [[4.428, 10.424, 4.874], [8.019, 8.322, 2.088], [4.874, 2.27, 5.613], [3.914, 5.31, 8.693], [0.241, 6.751, 1.776], [1.402, 4.746, 2.912], [9.102, 6.395, 4.869], [9.238, 6.903, 10.579], [8.598, 2.309, 1.089], [1.303, 9.087, 0.899], [3.881, 4.772, 5.803], [0.974, 5.185, 5.401], [10.253, 2.809, 7.498], [9.293, 10.517, 0.897], [1.189, 6.741, 9.21], [9.751, 5.593, 7.566], [9.122, 3.791, 4.704], [0.876, 0.842, 10.012], [4.506, 4.855, 2.585], [0.232, 7.674, 6.786], [2.973, 7.027, 6.555], [7.661, 0.343, 3.381], [7.918, 1.298, 6.015], [4.719, 8.87, 2.666], [8.202, 7.871, 7.558], [8.096, 3.99, 8.782], [2.917, 1.177, 7.471], [1.974, 9.384, 5.609], [9.996, 9.374, 9.256], [2.042, 3.503, 7.934], [5.913, 3.622, 7.856], [4.933, 1.68, 9.087]], "Zr": [[3.142, 9.071, 4.011], [6.208, 10.621, 5.813], [0.358, 10.696, 4.779], [5.438, 3.809, 4.125], [6.915, 2.384, 9.347], [7.37, 7.13, 5.73], [5.157, 6.802, 3.057], [5.022, 5.356, 0.082], [5.492, 9.305, 0.779], [9.853, 7.453, 8.624], [10.061, 8.641, 1.797], [4.023, 2.919, 7.51], [3.314, 1.395, 4.416], [6.215, 8.103, 8.603], [2.062, 4.794, 9.597], [2.447, 8.002, 10.26], [4.84, 1.823, 0.719], [0.305, 3.273, 4.043], [2.729, 3.673, 1.823], [3.934, 10.468, 8.739], [10.448, 2.261, 0.228], [1.951, 0.331, 1.239]]}}, "run_times": ["melt and quench on the learned potential PET-MAD-S 1.6 (with VASP's single points, to correct its pressure), 6 runs (98 to 100 atoms): 5,174 to 11,827 s each on 4 vCPUs (AMD EPYC).", "r²SCAN+rVV10 relaxation in VASP, 6 runs (98 to 100 atoms): 191 to 494 s each on 16 vCPUs (AMD EPYC, Intel Xeon).", "r²SCAN response to a field in VASP, 4 runs (98 to 100 atoms): 966 to 1,934 s each on 16 vCPUs (AMD EPYC).", "r²SCAN+rVV10 force constants in VASP, 4 runs (98 to 100 atoms): 424 to 688 s each on 16 vCPUs (AMD EPYC).", "r²SCAN+rVV10 elastic constants in VASP, 6 runs (98 to 100 atoms): 698 to 1,041 s each on 16 vCPUs (AMD EPYC).", "HSE06 levels in VASP, 4 runs (98 to 100 atoms): 141 to 228 s each on 16 vCPUs (AMD EPYC, Intel Xeon).", "r²SCAN optical spectrum in VASP, 4 runs (98 to 100 atoms): 498 to 698 s each on 16 vCPUs (AMD EPYC, Intel Xeon)."]}